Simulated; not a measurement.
{"formula": "SrIrIn6", "space_group": "P4/mmm", "property": "orbital make-up of the electronic states", "method": {"name": "r²SCAN, with Löwdin's projections of the states", "program": "our DFT code", "known_error": "In our tests on 61 crystals, our DFT code and VASP agreed within 0.05 eV on a centre and 1 point on a share nine times in ten, but another choice of orbitals often changes a share by 10 to 60% of itself, and typically moves a centre by 0.1 eV, or by 0.3 for an early metal's d and 0.7 for a metal's p."}, "notes": ["Our DFT code projects the states on free atoms' orbitals, made orthogonal by Löwdin's method, and our own script averages over energy, so counts and shares are approximate.", "A shell's centre is the mean energy of the middle 80% of its filled states, over all its element's atoms, and its marks are the means around their 10% and 90% points. Its count includes its share of the bonds, so a formally empty shell has one too.", "Energies are from the Fermi level, and states are counted down to −12 eV, or −17 for In 5s and In 5p. A shell may have gaps between its marks, so its centre is a mean and needn't be a level. Weight in a distant band can pull a mark far out, and the centre too.", "Densities of states are of both spins, and are converged to about 5%, except beside narrow peaks and in dips. Those at the Fermi level are averaged over about 0.1 eV, so beside a steep edge they take in its tail.", "The rest of the states lies in shells that aren't named, such as most elements' outer s, or in no orbital, as between the atoms. Most metals' empty p shells aren't projected on, so their neighbours' counts and shares take in part of that weight.", "The empty d shell of Sr is projected on for the shares, and not for the counts.", "The d shell of Sr is wide enough to take in part of the neighbours' states, so its weight at the Fermi level can be too high.", "These states are calculated without spin–orbit coupling, which would split In 5p and Ir 5d."], "structure": {"cell": {"a": 4.628, "c": 9.574}, "sites": [["Sr", "1a", 0, 0, 0], ["Ir", "1b", 0, 0, 0.5], ["In", "2h", 0.5, 0.5, 0.1455], ["In", "4i", 0, 0.5, 0.3415]], "relaxed_in": "r²SCAN", "starting_structure": "a calculated one from the Alexandria database"}, "values": {"filled_shells": {"Ir 5d": {"electrons_per_atom": 8.2, "centre_eV": -2.3, "lower_mark_eV": -4.1, "upper_mark_eV": -1.0}, "In 5s": {"electrons_per_atom": 1.1, "centre_eV": -5.81, "lower_mark_eV": -8.7, "upper_mark_eV": -2.1}, "In 5p": {"electrons_per_atom": 2.1, "centre_eV": -3.11, "lower_mark_eV": -7.3, "upper_mark_eV": -0.6}}, "states_at_the_fermi_level_per_eV_per_atom": 0.32, "mean_states_per_eV_per_atom_in_ranges_from_the_fermi_level": {"−1.5 to 0 eV": 0.54, "−0.3 to 0 eV": 0.33, "0 to 0.3 eV": 0.35, "0 to 1.5 eV": 0.29}, "shares_at_the_fermi_level_percent": {"In 5p": 63, "Ir 5d": 13, "Sr 4d": 10, "In 5s": 10, "the rest": 5}, "states_at_the_fermi_level_per_eV_per_atom_of_its_element": {"Sr 4d": 0.26, "Ir 5d": 0.34, "In 5s": 0.041, "In 5p": 0.27}}, "ground_state": {"method": "r²SCAN", "program": "our DFT code", "energy_above_hull_meV_per_atom": 23, "magnetic_order": "none"}, "notes_on_the_results": {"notes": ["Within 1.5 eV of the Fermi level the density of states, per eV and atom and averaged over about 0.1 eV, is highest (0.75) at −1.00 eV. Within 1.5 eV of the Fermi level it is lowest (0.17) at +1.25 eV.", "The remaining notes are on the crystal's structure and ground state.", "The crystal lies 23 meV per atom above another structure of this formula, one from OQMD in space group Pmma."]}, "run_times": {"this_property": ["Our DFT code, r²SCAN single point with density of states, 2 runs (8 atoms, 256 k-points, 1,372-point k-mesh for the density of states): 13 to 14 s each on 16 vCPUs (AMD EPYC).", "Of these, the runs added for the analysis of the shells (methods run: r²SCAN) used 3.7 vCPU-minutes.", "Of these, the runs added for the analysis of the Fermi level (methods run: r²SCAN) used 3.5 vCPU-minutes.", "A calculation may also rest on runs that weren't added for it."]}}